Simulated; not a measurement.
{"formula": "Sr8SnBi5", "space_group": "I-4", "property": "Bader charges", "method": {"name": "r²SCAN+rVV10, with Bader's analysis of the density", "program": "our DFT code", "known_error": "In our tests on over 100 crystals, our DFT code's and VASP's mean charges of an element differed by 0.01 e in the median, and by about 0.3 e at most, in perchlorates, where our DFT code's match a calculation with all the electrons."}, "notes": ["Sites are numbered by element in the order of the structure's list, and are given only where an element's atoms differ by 0.05 e or more.", "A Bader charge is not an oxidation state: in a salt it's usually smaller, and in an alloy it also counts how the atoms share the space.", "Our own script averages the atoms' charges, and gives any maximum of the density on a bond between two like atoms of a non-metal or metalloid to those atoms.", "Electrons between the atoms, as in an electride, count as an atom's unless the density has a maximum there.", "The values leave out spin–orbit coupling.", "The remaining notes are on the crystal's structure and ground state.", "r²SCAN+rVV10 can give a metal moments that are too large, or that the real one lacks, and can choose the wrong order."], "caution": "The crystal's structure or ground state is in some doubt; see the notes after the results.", "values": {"mean_charges_e": {"Sr": 1.35, "Sn": -1.39, "Bi": -1.88}, "charges_of_unlike_sites_e": {"Bi1": -1.93, "Bi2": -1.87}, "mean_basin_volumes_Å3": {"Sr": 22.2, "Sn": 55.6, "Bi": 56.9}}, "structure": {"cell": {"a": 10.144, "c": 10.069}, "sites": [["Sr", "8g", 0.074, 0.3308, 0.9499], ["Sr", "8g", 0.0739, 0.1823, 0.31], ["Sn", "2a", 0, 0, 0], ["Bi", "2c", 0, 0.5, 0.25], ["Bi", "8g", 0.1313, 0.2511, 0.631]], "relaxed_in": "r²SCAN+rVV10", "starting_structure": "a calculated one from the Alexandria database"}, "ground_state": {"method": "r²SCAN+rVV10", "program": "our DFT code", "energy_above_hull_meV_per_atom": 58, "magnetic_order": "antiferromagnetic"}, "notes_on_the_results": {"notes": ["The remaining notes are on the crystal's structure and ground state.", "The ground state's bands, in r²SCAN+rVV10, touch or overlap only slightly, and that functional can close a real gap.", "Spin–orbit coupling takes the ground state's density of states at the Fermi level from 0.12 to 0.51 per eV per atom. So large a change may come from a sharp peak, and is then unreliable.", "Spin–orbit coupling takes the ground state's largest spin moment from 0.73 to 0.49 μB."]}, "run_times": {"this_property": ["Our DFT code, r²SCAN+rVV10 single point with Bader charges (28 atoms, 96 k-points, spin-polarised): 2.5 min on 16 vCPUs (AMD EPYC)."]}}